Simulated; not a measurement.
{"formula": "Sc5Co4Ag", "space_group": "P4/mmm", "property": "orbital make-up of the electronic states", "method": {"name": "r²SCAN, with Löwdin's projections of the states", "program": "our DFT code", "known_error": "In our tests on 61 crystals, our DFT code and VASP agreed within 0.05 eV on a centre and 1 point on a share nine times in ten, but another choice of orbitals often changes a share by 10 to 60% of itself, and typically moves a centre by 0.1 eV, or by 0.3 for an early metal's d and 0.7 for a metal's p."}, "notes": ["Our DFT code projects the states on free atoms' orbitals, made orthogonal by Löwdin's method, and our own script averages over energy, so counts and shares are approximate.", "A shell's centre is the mean energy of the middle 80% of its filled states, over all its element's atoms, and its marks are the means around their 10% and 90% points. Its count includes its share of the bonds, so a formally empty shell has one too.", "Energies are from the Fermi level, and states are counted down to −12 eV, or −17 for Sc 3d. A shell may have gaps between its marks, so its centre is a mean and needn't be a level. Weight in a distant band can pull a mark far out, and the centre too.", "Densities of states are of both spins, and are converged to about 5%, except beside narrow peaks and in dips. Those at the Fermi level are averaged over about 0.1 eV, so beside a steep edge they take in its tail.", "The rest of the states lies in shells that aren't named, such as most elements' outer s, or in no orbital, as between the atoms. Most metals' empty p shells aren't projected on, so their neighbours' counts and shares take in part of that weight.", "The d shell of Sc is wide enough to take in part of the neighbours' states, so its weight in the filled states and at the Fermi level can be too high.", "The remaining notes are on the crystal's structure and ground state.", "r²SCAN puts the magnetic metals Cr, Fe and Co too low in energy beside many of their compounds, so one that has been made can seem unstable, most of all where that element is among its competing phases.", "r²SCAN can give a metal moments that are too large, or that the real one lacks, and can choose the wrong order."], "values": {"filled_shells": {"Sc 3d": {"electrons_per_atom": 2.0, "centre_eV": -1.69, "lower_mark_eV": -3.5, "upper_mark_eV": -0.5}, "Co 3d": {"electrons_per_atom": 7.9, "centre_eV": -1.73, "lower_mark_eV": -2.8, "upper_mark_eV": -0.8}, "Ag 4d": {"electrons_per_atom": 9.8, "centre_eV": -5.28, "lower_mark_eV": -5.8, "upper_mark_eV": -4.5}}, "states_at_the_fermi_level_per_eV_per_atom": 0.36, "mean_states_per_eV_per_atom_in_ranges_from_the_fermi_level": {"−1.5 to 0 eV": 1.28, "−0.3 to 0 eV": 0.36, "0 to 0.3 eV": 0.4, "0 to 1.5 eV": 0.52}, "shares_at_the_fermi_level_percent": {"Sc 3d": 47, "Co 3d": 14, "Ag 4d": 1, "the rest": 38}, "states_at_the_fermi_level_per_eV_per_atom_of_its_element": {"Sc 3d": 0.34, "Co 3d": 0.13, "Ag 4d": 0.037}}, "structure": {"cell": {"a": 3.161, "c": 16.45}, "sites": [["Sc", "1a", 0, 0, 0], ["Sc", "2g", 0, 0, 0.1895], ["Sc", "2g", 0, 0, 0.3783], ["Co", "2h", 0.5, 0.5, 0.0956], ["Co", "2h", 0.5, 0.5, 0.2888], ["Ag", "1d", 0.5, 0.5, 0.5]], "relaxed_in": "r²SCAN", "starting_structure": "a calculated one from the Open Quantum Materials Database"}, "ground_state": {"method": "r²SCAN", "program": "our DFT code", "energy_above_hull_meV_per_atom": 2, "magnetic_order": "antiferromagnetic"}, "notes_on_the_results": {"notes": ["Within 1.5 eV of the Fermi level the density of states, per eV and atom and averaged over about 0.1 eV, is highest (2.09) at −1.40 eV. It stays above half of that from −2.83 to −0.53 eV, which reaches beyond those 1.5 eV. Within 1.5 eV of the Fermi level it is lowest (0.34) at −0.10 eV."]}, "run_times": {"this_property": ["Our DFT code, r²SCAN single point with density of states (20 atoms, 363 k-points, 1,323-point k-mesh for the density of states, spin-polarised): 64 s on 16 vCPUs (AMD EPYC)."]}}